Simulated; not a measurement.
{"material": "amorphous As₃₃Te₅₇S₁₀", "family": "selector and phase-change alloys", "design": {"base": "Te", "second": "S", "second_percent": 10, "third": "As", "third_percent": 33, "fourth": null, "fourth_percent": 0}, "nominal_atomic_percent": {"As": 33.0, "S": 10.0, "Te": 57.0}, "method": "A learned potential (a NEP) cooled 6 melts of about 100 atoms (starting temperature 1200 K) at 0.7 K/ps, under 0.3 GPa, and another, PET-MAD, annealed them. r²SCAN+rVV10 then relaxed each glass's atoms and volume at 0 K. The melts were cooled under a load, which was chosen to bring six trial glasses near their measured densities. So fast a quench leaves more disorder than a real glass has, and the composition may really crystallise or unmix. VASP then calculated the cells in r²SCAN+rVV10 at one k-point, without spin. A cell counts as relaxed if no force is over 0.15 eV/Å. A learned potential proposes how the ions follow a strain or a field, and directions in which it slides are pinned. That can leave one cell's modulus a fifth too high. The moduli are Voigt's averages, an upper bound. Neighbours are counted within 0.4 Å of the sum of their covalent radii but not across four-membered rings, and their means are over the atoms. The mean bond length averages each kind of bond's median. The formation energy is from the elements' crystals and molecules, whose runs had their own cutoff and k-meshes, with no correction. The electrons' responses are plain r²SCAN's. The spectrum is of independent electrons on a finer mesh, with the empty bands raised by HSE06's shift. Tauc's line is fitted where α is 100,000 to 400,000 per cm. The index is at 1550 nm, from that spectrum alone. The index leaves out the defects' absorption, below the Tauc gap or under 0.25 eV in r²SCAN. A nearly gapless cell's index can be a fifth from the others'.", "check_against_measurements": {"summary": "Against measurements on chalcogenide films and glasses, this method's mean error, and its root-mean-square error in a change, were: density 3% low and 4% (32 cases, and 1 with no value); Young's modulus 14% low and 20% (32 cases); index 7% high and 11% (18 cases); dielectric constant κ 4% high and 24% (8 cases, and 2 with no value); Tauc gap 22% low and 29% (27 cases). Over amorphous materials of all sorts, they were 1% high and 2% for 50 bond lengths, and 1% high and 13% for 53 coordination numbers. Between like materials the Tauc gap did no better than predicting no change. There were too few cases to judge dielectric constant κ. No formation energy or thermal conductivity was compared.", "properties": {"density": {"bar": "met", "least_change_taken_as_resolved": "10%"}, "Young's modulus": {"bar": "missed, with an error in a change of 20%, against a bar of 13% and 44% for predicting no change", "least_change_taken_as_resolved": "22%"}, "refractive index": {"bar": "missed, with an error in a change of 11%, against a bar of 3.5% and 22% for predicting no change", "least_change_taken_as_resolved": "13%"}, "mean bond length": {"bar": "missed, with an error in a change of 2.7% among films, against a bar of 2% and 22% for predicting no change", "least_change_taken_as_resolved": "4%"}, "mean coordination number": {"bar": "missed, with an error in a change of 13% (15% among films), against a bar of 10% and 69% for predicting no change", "least_change_taken_as_resolved": "17%"}}, "failed": {"Tauc gap, between like materials": "an error in a change of 29%, against a bar of 9% and 24% for predicting no change"}}, "remarks": ["Tauc's line is fitted to the cells' mean r²SCAN spectrum of independent electrons, raised by that much, where α is 100,000 to 400,000 cm⁻¹."], "density_g_per_cm3": {"mean": 5.16, "standard_error": 0.029, "cells": 6}, "youngs_modulus_gpa": {"mean": 18.741, "standard_error": 0.862, "cells": 6}, "refractive_index": {"mean": 4.259, "standard_error": 0.14, "cells": 4}, "tauc_gap_ev": {"mean": 0.798, "standard_error": 0.029, "cells": 4}, "mean_coordination": {"mean": 2.427, "standard_error": 0.011, "cells": 6}, "mean_bond_length_angstrom": {"mean": 2.629, "standard_error": 0.005, "cells": 6}, "formation_energy_ev_per_atom": {"mean": 0.088, "standard_error": 0.003, "cells": 6}, "reuss_lower_bound_on_youngs_modulus_gpa": 17.014, "neighbours": {"As": {"As": {"number": 0.889, "median_distance_angstrom": 2.506}, "S": {"number": 0.596, "median_distance_angstrom": 2.277}, "Te": {"number": 1.535, "median_distance_angstrom": 2.656}}, "S": {"As": {"number": 1.967, "median_distance_angstrom": 2.277}, "Te": {"number": 0.05, "median_distance_angstrom": 2.573}}, "Te": {"As": {"number": 0.889, "median_distance_angstrom": 2.656}, "Te": {"number": 1.257, "median_distance_angstrom": 2.836}}}, "spectrum": {"note": "Near and below the gap it includes the defect states that so fast a quench leaves.", "photon_energy_ev": [0.3, 0.8, 1.3, 1.8, 2.3, 2.8, 3.3, 3.8], "epsilon_2": [0.0, 3.185, 6.337, 11.965, 15.413, 15.569, 14.405, 12.248]}, "notes_on_the_results": {"remarks": ["Cell 1 gave no response to a field. Its Born charges missed their sum rule by over 0.1 e an atom, as a stalled run's can, and it is left out.", "Cell 2 gave no response to a field. The electrons didn't reach self-consistency.", "Cell 3 gave no response to a field. Its gap in r²SCAN is under 0.25 eV, which is too narrow for a finite field.", "Cell 4 gave no response to a field. The electrons didn't reach self-consistency.", "HSE06's highest filled and lowest empty levels at Γ, which may be a defect's, lie 0.68, 0.47, 0.35, 0.95 eV apart in the cells. It puts the six levels on each side of the gap 0.34 eV further apart, on average, than r²SCAN does.", "The cells' own indices are 4.316, 4.263, 4.559, 3.886, and those cells' mean density is 5.141 g/cm³.", "These cells' mean spectrum absorbs at the index's wavelength (α is about 30,000 cm⁻¹), so that figure is the real part."]}, "run_times": ["melt and quench on a learned NEP in LAMMPS, and an anneal on PET-MAD-S 1.6, 6 runs (98 to 102 atoms): 960 to 1,021 s each on 4 vCPUs (AMD EPYC).", "r²SCAN+rVV10 relaxation in VASP, 6 runs (98 to 102 atoms): 1,030 to 2,828 s each on 16 vCPUs (AMD EPYC, Intel Xeon).", "r²SCAN response to a field in VASP (98 atoms): 6,252 s on 16 vCPUs (AMD EPYC).", "r²SCAN+rVV10 elastic constants in VASP, 6 runs (98 to 102 atoms): 851 to 1,476 s each on 16 vCPUs (AMD EPYC, Intel Xeon).", "HSE06 levels in VASP, 4 runs (98 to 102 atoms): 198 to 253 s each on 16 vCPUs (AMD EPYC, Intel Xeon).", "r²SCAN optical spectrum in VASP, 4 runs (98 to 102 atoms): 707 to 824 s each on 16 vCPUs (AMD EPYC, Intel Xeon).", "r²SCAN response to a field in VASP, with no result, 3 runs: 128 to 12,545 s each on 16 vCPUs (AMD EPYC)."]}